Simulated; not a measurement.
{"formula": "TaWSi4", "space_group": "C2/m", "property": "orbital make-up of the electronic states", "method": {"name": "r²SCAN, with Löwdin's projections of the states", "program": "our DFT code", "known_error": "In our tests on 61 crystals, our DFT code and VASP agreed within 0.05 eV on a centre and 1 point on a share nine times in ten, but another choice of orbitals often changes a share by 10 to 60% of itself, and typically moves a centre by 0.1 eV, or by 0.3 for an early metal's d and 0.7 for a metal's p."}, "notes": ["Our DFT code projects the states on free atoms' orbitals, made orthogonal by Löwdin's method, and our own script averages over energy, so counts and shares are approximate.", "A shell's centre is the mean energy of the middle 80% of its filled states, over all its element's atoms, and its marks are the means around their 10% and 90% points. Its count includes its share of the bonds, so a formally empty shell has one too.", "Energies are from the Fermi level, and states are counted down to −17 eV. A shell may have gaps between its marks, so its centre is a mean and needn't be a level. Weight in a distant band can pull a mark far out, and the centre too.", "Densities of states are of both spins, and are converged to about 5%, except beside narrow peaks and in dips. Those at the Fermi level are averaged over about 0.1 eV, so beside a steep edge they take in its tail.", "The rest of the states lies in shells that aren't named, such as most elements' outer s, or in no orbital, as between the atoms. Most metals' empty p shells aren't projected on, so their neighbours' counts and shares take in part of that weight.", "These states are calculated without spin–orbit coupling, which would split Ta 5d and W 5d."], "structure": {"cell": {"a": 8.594, "b": 3.237, "c": 6.489, "beta": 112.08}, "sites": [["Ta", "2a", 0, 0, 0], ["W", "2c", 0, 0, 0.5], ["Si", "4i", 0.3338, 0, 0.1713], ["Si", "4i", 0.3337, 0, 0.6631]], "relaxed_in": "r²SCAN", "starting_structure": "a calculated one from the Alexandria database"}, "values": {"filled_shells": {"Ta 5d": {"electrons_per_atom": 4.5, "centre_eV": -2.84, "lower_mark_eV": -7.8, "upper_mark_eV": -0.8}, "W 5d": {"electrons_per_atom": 5.4, "centre_eV": -3.03, "lower_mark_eV": -7.5, "upper_mark_eV": -1.1}, "Si 3p": {"electrons_per_atom": 2.7, "centre_eV": -4.44, "lower_mark_eV": -9.7, "upper_mark_eV": -1.5}}, "states_at_the_fermi_level_per_eV_per_atom": 0.23, "mean_states_per_eV_per_atom_in_ranges_from_the_fermi_level": {"−1.5 to 0 eV": 0.33, "−0.3 to 0 eV": 0.24, "0 to 0.3 eV": 0.22, "0 to 1.5 eV": 0.2}, "shares_at_the_fermi_level_percent": {"Ta 5d": 39, "W 5d": 33, "Si 3p": 21, "the rest": 7}, "states_at_the_fermi_level_per_eV_per_atom_of_its_element": {"Ta 5d": 0.53, "W 5d": 0.44, "Si 3p": 0.073}}, "ground_state": {"method": "r²SCAN", "program": "our DFT code", "energy_above_hull_meV_per_atom": 38, "magnetic_order": "none"}, "notes_on_the_results": {"notes": ["Within 1.5 eV of the Fermi level the density of states, per eV and atom and averaged over about 0.1 eV, is highest (0.75) at the lower end of that range. Within 1.5 eV of the Fermi level it is lowest (0.13) at +0.75 eV."]}, "run_times": {"this_property": ["Our DFT code, r²SCAN single point with density of states (6 atoms, 864 k-points, 5,324-point k-mesh for the density of states): 19 s on 16 vCPUs (AMD EPYC)."]}}